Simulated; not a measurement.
{"formula": "CaCu5Ga7", "space_group": "Imm2", "property": "optical response and colour of a metal", "method": {"name": "r²SCAN", "program": "dft", "known_error": "In our tests on 21 metals, its reflectance near 633 nm missed the measured one by 4 percentage points in the median, but by 19 to 28 in copper, TiN and AuAl₂, and in an earlier test by 38 in VN."}, "notes": ["The spectrum is that of independent particles, without local fields or spin–orbit coupling. The free electrons' damping isn't calculated, but taken as 0.1 eV. The transitions between bands are smeared by 0.1 eV, and their lifetimes, which would smooth peaks and dips, are left out.", "A reflectance is a flat surface's at normal incidence, and the colour is that of its mirror reflection in daylight. They and ε are means over polarisations. The film is free-standing and has that mean ε, and the sunlight is AM1.5G. The sphere is far smaller than the wavelength, and a value for a range is a mean over photon energy.", "r²SCAN puts the filled d bands of Cu too high, so any transitions from them begin too low, in a true metal by some tenths of an eV.", "The lowest plasmon is taken as the first energy at which ε₁ rises through zero with an ε₂ under 2, or under 5 if that zero is sharp. The strongest peak of energy loss can lie far higher. Over 8 eV ε₁ often grazes zero, so the plasmon can be many eV wide, and another zero could have counted. Its energy hasn't been tested against measurement."], "structure": {"cell": {"a": 5.156, "b": 8.723, "c": 8.571}, "sites": [["Ca", "2a", 0, 0, 0], ["Cu", "2b", 0, 0.5, 0.2705], ["Cu", "8e", 0.2474, 0.2512, 0.7493], ["Ga", "2a", 0, 0, 0.3527], ["Ga", "2a", 0, 0, 0.6546], ["Ga", "2b", 0, 0.5, 0.7322], ["Ga", "4d", 0, 0.2951, 0.4927], ["Ga", "4d", 0, 0.346, 0.0102]], "relaxed_in": "r²SCAN", "starting_structure": "a calculated one from the Alexandria database"}, "values": {"unscreened_plasma_energy_of_free_electrons_eV": 5.43, "least_unscreened_plasma_energy_over_polarisations_eV": 5.27, "polarisation_of_plasmon_and_onset": "none, as they are those of the mean ε", "lowest_plasmon_eV": 14.58, "interband_onset_eV": null, "reflectance_percent": {"450 nm": 68, "550 nm": 71, "633 nm": 70, "650 nm": 70}, "permittivity_at_633_nm": {"ε1": -15, "ε2": 33}, "interband_ε2": {"0.5 eV": 98, "0.75 eV": 58, "1 eV": 53, "1.25 eV": 45, "1.5 eV": 47, "2 eV": 32, "3 eV": 15, "5 eV": 6.7}, "plasmonic_quality_−ε1/ε2_at_633_nm": 0.45, "colour_CIELAB": {"L*": 87, "a*": -1, "b*": 2, "C*": 3}, "sunlight_absorbed_by_an_opaque_piece_percent": 29, "daylight_through_a_10_nm_film_percent": 14, "width_of_hyperbolic_range_eV": 0.0, "absorption_of_a_small_sphere_in_water_um2_per_um3": {"400 to 700 nm": 11, "700 to 1350 nm": 3.0}, "mean_interband_ε2_from_800_to_2500_nm": 55}, "ground_state": {"method": "r²SCAN", "program": "dft", "energy_above_hull_meV_per_atom": 19, "magnetic_order": "none"}, "notes_on_the_results": {"notes": ["The free electrons' plasma energy is 5.43 eV (5.6 along a, 5.4 along b and 5.3 along c). With the transitions between bands, the lowest plasmon lies at 14.58 eV, where the mean ε₁ rises through zero and ε₂, with the free electrons' part, is 0.50.", "The mean ε₂ of the transitions between bands is already over 1 at 0.3 eV, the lowest energy that is looked at, so no onset is given. A clear window, in which it stays under 1 just above the plasmon, is looked for only where the plasmon lies under 5 eV.", "At 633 nm, depending on the polarisation, it reflects 74% along a, 68% along b and 68% along c, a contrast of 6 points.", "The absorption of a small sphere of it in water has no strong, clear peak between 0.5 and 5 eV, but rises to 75 μm² per μm³ by 5 eV. The sphere's plasmon needs ε₁ near −3.5 and a small ε₂.", "From 1.26 eV to 1.33 eV, ε₁ is negative for one polarisation and positive for another. But to count as hyperbolic it has to be larger in size than ε₂ in both, and no such range is 0.05 eV wide. Within that stretch it comes nearest at 1.28 eV, where ε is −4.1 + 51i along a, −17 + 42i along b and 0.25 + 47i along c."]}, "run_times": {"this_property": ["r²SCAN single point with independent-particle optics (13 atoms, 320 k-points, 80-point k-mesh for the optics, 164 bands, k·p interpolation between the k-points): 2.5 min on 4 vCPUs (AMD EPYC)."]}}